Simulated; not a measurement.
{"formula": "K2PbHgF8", "space_group": "P2/m", "property": "effective masses", "method": {"name": "r²SCAN without spin–orbit coupling or phonons, as the bare bands' conductivity masses, averaged over each edge's carriers at 300 K", "program": "The DFT code and BoltzTraP2 26.3.1", "known_error": "We have no test on bands as narrow as its holes', whose masses depend strongly on the functional, and whose real carriers often hop as small polarons, while in our tests the electrons' masses of 12 semiconductors were 8% off HSE06's."}, "notes": ["A carrier's mass is the harmonic mean over directions.", "The distance to the next band is the least at one k-point, among the states within 0.1 eV of the edge.", "Spin–orbit coupling on its heavy atoms can change the masses markedly.", "Coordinates of k are in the reciprocal axes of the conventional cell.", "The remaining notes are on the crystal's structure and ground state.", "The gap of a halide in r²SCAN is typically 25 to 35% too narrow, by our tests."], "values": {"electron_mass_mₑ": 1.1, "electron_masses_by_direction_mₑ": {"at 6° from the normal to the bc plane": 0.93, "at 6° from c": 1.2, "along b": 1.3}, "electron_density_of_states_mass_mₑ": 1.1, "effective_density_of_conduction_states_at_300_K_per_cm3": 2.8e+19, "conduction_bottom_at": "Γ", "distance_to_the_next_conduction_band_eV": 1.54, "hole_mass_mₑ": 5.4, "hole_masses_by_direction_mₑ": {"along b": 2.9, "at 2° from a": 5.5, "at 2° from the normal to the ab plane": 41}, "hole_density_of_states_mass_mₑ": 6.0, "effective_density_of_valence_states_at_300_K_per_cm3": 3.6e+20, "valence_top_at": "zone-boundary point k = (0, 0.5, 0.5)", "distance_to_the_next_valence_band_eV": 0.52}, "structure": {"cell": {"a": 4.442, "b": 7.923, "c": 5.946, "beta": 97.37}, "sites": [["K", "2i", 0, 0.2437, 0], ["Pb", "1g", 0.5, 0, 0.5], ["Hg", "1h", 0.5, 0.5, 0.5], ["F", "2m", 0.0841, 0, 0.298], ["F", "2n", 0.1224, 0.5, 0.2762], ["F", "4o", 0.4242, 0.2018, 0.7166]], "relaxed_in": "r²SCAN", "starting_structure": "a calculated one from the Alexandria database"}, "ground_state": {"method": "r²SCAN", "program": "dft", "energy_above_hull_meV_per_atom": 23, "magnetic_order": "none"}, "run_times": {"this_property": ["r²SCAN single point with band energies, 5 runs (12 atoms, 40 k-points): from 7 s (bands at 86 k-points) to 15 s (bands at 320 k-points) on 16 vCPUs (Intel Xeon), summing to 49 s.", "BoltzTraP2, band interpolation and Boltzmann transport (12 atoms, 2 bands, 360 irreducible k-points): 5 s on 4 vCPUs (Intel Xeon).", "Together these used 13 vCPU-minutes."]}}